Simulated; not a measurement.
{"formula": "Ba2AuSnSe5", "space_group": "Cmc2_1", "property": "band gap", "method": {"name": "HSE06, without phonons or spin–orbit coupling", "program": "dft", "known_error": "In our tests HSE06 closed several narrow gaps, of up to 0.3 eV, and an optical one of 0.75 eV. A zero can also be false where the real crystal has a lower symmetry."}, "notes": ["The calculation keeps the crystal's symmetry, so it could miss a gap that needs orbitals or charges to order, or atoms to pair."], "structure": {"cell": {"a": 4.103, "b": 19.669, "c": 12.68}, "sites": [["Ba", "4a", 0, 0.1204, 0], ["Ba", "4a", 0, 0.1228, 0.3962], ["Au", "4a", 0, 0.4557, 0.1155], ["Sn", "4a", 0, 0.2179, 0.698], ["Se", "4a", 0, 0.0782, 0.7184], ["Se", "4a", 0, 0.286, 0.0505], ["Se", "4a", 0, 0.2883, 0.3442], ["Se", "4a", 0, 0.3521, 0.6981], ["Se", "4a", 0, 0.4984, 0.4354]], "relaxed_in": "r²SCAN+rVV10", "starting_structure": "a calculated one from the Alexandria database"}, "values": {"band_gap_eV": 0.0, "band_gap_with_spin_orbit_eV": null}, "ground_state": {"method": "r²SCAN+rVV10", "program": "dft", "energy_above_hull_meV_per_atom": 94, "band_gap_eV": 0.0, "band_gap_with_spin_orbit_eV": 0.0, "magnetic_order": "none"}, "notes_on_the_results": {"notes": ["HSE06 with spin–orbit coupling gave no result."]}, "run_times": {"this_property": ["HSE06 single point with band energies (18 atoms, 60 k-points, bands at 7 k-points): 11 min on 32 vCPUs (AMD EPYC).", "r²SCAN+SOC single point with band energies (18 atoms, 81 k-points, with a search for the band edges): 52 min on 16 vCPUs (Intel Xeon).", "HSE06+SOC single point with band energies, unfinished (18 atoms, 60 k-points, bands at 3 k-points): 15 h on 32 vCPUs (AMD EPYC).", "Together these used 500 vCPU-hours."]}}